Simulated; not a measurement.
{"formula": "LiCa2C3H", "space_group": "P4/mbm", "property": "self-trapping of a carrier as a small polaron", "of": {"carrier": "hole"}, "method": {"name": "r²SCAN supercell at one k-point, searched from several distortions in PBEsol, with the carrier's self-interaction avoided by taking its energy from an orbital of the distorted, neutral cell and its forces from a run with a twentieth of it", "program": "VASP 6.6.1, with our DFT code for the permittivities", "known_error": "In 34 cases in oxides and halides, of which only three were free holes, it agreed with measurement on whether a carrier traps itself."}, "notes": ["A starting distortion around a single atom was calculated for C and Ca, and for no other element.", "Only a few of the crystal's bonds and sites were distorted, so a trap elsewhere isn't ruled out.", "The remaining notes are on the crystal's structure and ground state.", "The gap in r²SCAN is typically 20 to 30% too narrow, by our tests."], "values": {"trapping_energy_eV": 0.0}, "structure": {"cell": {"a": 6.792, "c": 3.75}, "sites": [["Li", "2a", 0, 0, 0], ["Ca", "4h", 0.1815, 0.6815, 0.5], ["C", "2d", 0, 0.5, 0], ["C", "4g", 0.3624, 0.8624, 0], ["H", "2b", 0, 0, 0.5]], "relaxed_in": "r²SCAN", "starting_structure": "a measured one from the Crystallography Open Database"}, "ground_state": {"method": "r²SCAN", "program": "our DFT code", "energy_above_hull_meV_per_atom": 0, "magnetic_order": "none"}, "notes_on_the_results": {"notes": ["The supercell has 56 atoms, and its images lie 9.6 Å apart. In that cell, at one mean-value k-point, away from Γ, VASP relaxed five starting distortions with PBEsol, in which none bound the hole, and then the likeliest of them with r²SCAN. In r²SCAN, at that k-point, the undistorted cell's highest filled orbital is 82% on C and 14% on Ca, counting only what lies within spheres about the atoms.", "No self-trapped hole was found. From the likeliest starting structure it spread too far to count as localised in both functionals, even when the forces that it exerts on the atoms were artificially increased. So the trapping energy is given as 0. A large polaron, wider than the cell, isn't ruled out."]}, "run_times": {"this_property": ["Our DFT code, r²SCAN single point (14 atoms, 48 k-points): 9 s on 4 vCPUs (Intel Xeon).", "Our DFT code, r²SCAN DFPT Γ-point phonons, permittivity and Born charges with their ground state (14 atoms, 80 k-points, further k-points of its own for the field's response): 19 s on 16 vCPUs (AMD EPYC).", "Our DFT code, r²SCAN DFPT Γ-point phonons with their ground state (14 atoms, 350 k-points): 35 s on 16 vCPUs (AMD EPYC).", "pydefect, finite-size charge corrections, 3 runs: 2 to 3 s each on 4 vCPUs (AMD EPYC), summing to 8 s."]}}